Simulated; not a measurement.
{"formula": "BaZrF6", "space_group": "P2_1/c", "property": "large polarons", "method": {"name": "r²SCAN, by Fröhlich's model and Feynman's solution of it, from the band masses, the Born charges and the vibrations at Γ", "program": "dft", "known_error": "In our tests on six simple semiconductors and halides, the electrons' coupling lay within 20% of the value that follows from measurements in five (listed by Devreese, arXiv:cond-mat/0004497) and was half of it in CuCl (whose measured phonon we took from memory), and holes, edges of d or f bands and compounds of Pb, Bi or Po weren't tested."}, "notes": ["Masses are in electron masses, at the polar phonons' energy from each band edge, and α is the Fröhlich coupling. The model leaves out short-range forces, which can trap a carrier whatever its α.", "Here k is in the reciprocal vectors of the cell that is given.", "The remaining notes are on the crystal's structure and ground state.", "The gap of a halide in r²SCAN is typically 25 to 35% too narrow, by our tests."], "caution": "Some of these results are doubtful; see the notes after them.", "values": {"electron_frohlich_coupling": 13.5, "electron_polaron_binding_meV": null, "electron_polaron_mass_m_e": null, "hole_frohlich_coupling": null, "hole_polaron_binding_meV": null, "hole_polaron_mass_m_e": null, "mean_longitudinal_polar_phonon_meV": 40}, "structure": {"cell": {"a": 6.527, "b": 9.502, "c": 9.199, "beta": 127.25}, "sites": [["Ba", "4e", 0.0892, 0.181, 0.3618], ["Zr", "4e", 0.3802, 0.5362, 0.6355], ["F", "4e", 0.0485, 0.0316, 0.8855], ["F", "4e", 0.1803, 0.719, 0.5302], ["F", "4e", 0.228, 0.04, 0.6777], ["F", "4e", 0.3371, 0.1551, 0.2106], ["F", "4e", 0.426, 0.6041, 0.8595], ["F", "4e", 0.483, 0.6234, 0.4707]], "relaxed_in": "r²SCAN", "starting_structure": "a measured one from the Crystallography Open Database"}, "ground_state": {"method": "r²SCAN", "program": "dft", "energy_above_hull_meV_per_atom": 0, "magnetic_order": "none"}, "notes_on_the_results": {"notes": ["ε∞ is 2.49 and ε₀ is 11.1, and 1/ε∞ − 1/ε₀, as a mean over directions, is 0.311. The longitudinal polar modes that screen most lie between 19 and 72 meV. One mean stands for them only roughly.", "Electrons, at the zone-boundary point k = (0.5, 0, 0): the conductivity mass is 4.5, and α uses ⟨√m⟩² = 5.0. Summed over the polar modes, α is 13.46, and with a mean phonon of 41 meV the length √(ħ/2mω) is 4.3 Å. The polaron is bound by 895 meV, and its mass is 4400. With the band's anisotropy, the coupling is taken to add to the polaron's mass as α = 15.67 would in a round band. By direction and band, the masses run from about 2.5 to 12 or more, so one mass stands for them only roughly. The polaron's binding and mass count as no value, since so strongly coupled a carrier may well trap itself and hop, which a large polaron's model doesn't describe.", "Holes, at Γ: the conductivity mass is 3.9, and α uses ⟨√m⟩² = 5.1. Summed over the polar modes, α is 13.60, and with a mean phonon of 40 meV the length √(ħ/2mω) is 4.3 Å. The polaron is bound by 902 meV, and its mass is 7800. With the band's anisotropy, the coupling is taken to add to the polaron's mass as α = 18.52 would in a round band. By direction and band, the masses run from about 1.5 to 19 or more, so one mass stands for them only roughly. The polaron's binding and mass are unsure, since so strongly coupled a carrier may well trap itself and hop, which a large polaron's model doesn't describe. None of these numbers for the holes counts as a value, since in r²SCAN another valley at the zone-boundary point k = (0.5, 0, 0), or a flat stretch of the band, lies within 0.05 eV of their edge, and the model leaves that out."]}, "run_times": {"this_property": ["r²SCAN DFPT Γ-point phonons, permittivity and Born charges with their ground state (32 atoms, 24 k-points, further k-points of its own for the field's response): 93 s on 16 vCPUs (AMD EPYC).", "r²SCAN single point with band energies, 4 runs (32 atoms, 24 k-points): from 10 s (bands at 15 k-points) to 33 s (bands at 105 k-points) on 16 vCPUs (AMD EPYC), summing to 83 s.", "r²SCAN single point with band energies (32 atoms, 24 k-points, bands at 1 k-point): 24 s on 4 vCPUs (AMD EPYC).", "Together these used 49 vCPU-minutes."]}}